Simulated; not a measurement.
{"material": "amorphous SiO₂/largely crystalline HfO₂ with an oxide layer of 75% In and 25% Ge", "family": "dipole layers between amorphous silica and largely crystalline hafnia", "design": {"dopant": "Ge", "codopant": "In", "share": 75}, "added_cations_1e14_per_cm2": {"Ge": 1.81, "In": 5.44}, "method": "Learned potentials made this structure. NEP89 quenched the two films, and PET-MAD relaxed them, and then, with every mass set to 25 u, melted the middle of the stack at 5000 K, held it at 3200 K for 4.5 ps, cooled it to 1400 K in 9 ps and then to 100 K, and relaxed it. r²SCAN at 500 eV (PAW, Γ point, dipole correction) then relaxed it for up to 12 steps, towards 0.12 eV/Å. Atoms tagged 0 stayed where the potentials put them, and those tagged 2 moved as one body. The undoped stacks' and crystalline oxides' values were calculated beforehand in the DFT code, with the same PAW files. A threshold shift is the vacuum step of a blank, which is the same stack with a layer of HfO₂, less this stack's.", "check_against_measurements": "This method missed its check: for six elements, differences between mean shifts were 0.32 V off, where 0.25 was allowed and predicting no change gives 0.44. That supports a large change's direction, and not its size. The other quantities are unchecked. No measured shift was compared for Ge. No measured shift was compared for In.", "limits": "There is no silicon channel, gate metal or fixed charge, and the layer was put at the interface by hand. The potentials have no explicit long-range electrostatics. PET-MAD's energies favour large dipoles more than r²SCAN's do, so it probably exaggerates differences between layers. The slab's free faces can set its gap. The melt's height is fixed by an assumed volume for each oxide, which the added thickness mostly repeats.", "note": "This is one small glass. Its step scatters from glass to glass by 0.6 to 1.2 V, depending on the layer, so only the mean of many is a prediction. A state's shares are as the DFT code divides it among the atoms, and another division would give other shares.", "zero_of_the_shifts": "The blank only adds HfO₂ to HfO₂, which should shift nothing, yet its vacuum step lies 0.26 ± 0.05 V from that of the stack with no layer, for an unknown cause. So the zero of these shifts is unsure by about that much, and those from the blank were mostly more negative than the measured ones. This layer's mean shift is negative from the blank and positive from the stack with no layer, so the calculation doesn't show which way it moves a threshold.", "threshold_shift_of_all_cells_V": {"mean": -0.143, "standard_error": 0.076, "cells": 127, "mean_from_the_stack_with_no_layer": 0.118}, "r2SCAN": {"vacuum_step_hafnia_less_silica_eV": 0.22, "slab_gap_eV": 2.083, "highest_filled_state_shares": {"O": 0.95, "Si": 0.0, "Hf": 0.05, "Ge": 0.0, "In": 0.0}, "lowest_empty_state_shares": {"O": 0.56, "Si": 0.05, "Hf": 0.03, "Ge": 0.01, "In": 0.35}, "threshold_shift_V": -1.713, "largest_force_left_eV_per_angstrom": 0.099, "dopants": {"Ge": {"effective_coordination_number": 3.94, "oxygen_bond_angstrom": 1.748, "share_of_its_oxygens_on_Si": 0.12, "share_of_its_oxygens_on_Hf": 0.75}, "In": {"effective_coordination_number": 4.76, "oxygen_bond_angstrom": 2.134, "share_of_its_oxygens_on_Si": 0.57, "share_of_its_oxygens_on_Hf": 0.38}}, "Si_O_Si_bridges": 43, "oxygens_on_one_Si": 10, "O_O_bonds": 0}, "HSE06_on_that_structure": {"vacuum_step_hafnia_less_silica_eV": 0.202, "slab_gap_eV": 3.077}, "structure_from_the_learned_potentials": {"cell_angstrom": [10.5, 10.5, 29.0], "elements": "O Si Si O O Si Si O O Si O O Si O O O O O Si O O O O O O O O O Si O O Si O O O Si Si O O O Si O O O Si O O Si O O Si Si Si O Si O O O O Si O O Si Si Si O Si Si O O O O Hf Hf O Hf Hf O O O Hf Hf O O O O O O O O O O Hf O O O Hf Hf Hf O O O O O O Hf O Hf O O O O O O O O O Hf Hf Hf O O O Hf O O O Hf O O Hf Hf Hf O O Hf O O Hf O O Hf O Hf O Ge In O Ge O O O O In O In O O O O In In O In O", "tags": "100010111110100100110000101010101110111100001000010111000110101000100110121112112212122212122221121221112221121211222221211111121211212222111122111111111111111111111", "positions_angstrom": [[10.422, 10.416, 10.206], [2.773, 7.508, 6.153], [5.548, 6.995, 6.957], [3.584, 1.217, 7.898], [2.24, 1.503, 10.286], [3.217, 6.475, 8.663], [8.951, 5.442, 10.246], [1.252, 3.566, 11.961], [4.73, 0.546, 10.208], [5.998, 10.11, 10.553], [8.526, 2.32, 9.397], [2.497, 7.604, 7.752], [1.991, 2.118, 11.781], [8.548, 8.969, 5.995], [0.393, 4.509, 6.731], [1.93, 9.225, 11.579], [6.854, 7.806, 7.469], [10.115, 5.268, 9.094], [3.661, 1.532, 9.487], [1.403, 4.633, 17.978], [9.142, 8.653, 8.565], [6.147, 5.694, 6.195], [2.276, 0.732, 5.765], [8.913, 0.657, 7.532], [1.17, 6.772, 12.125], [10.33, 0.14, 5.387], [0.848, 1.085, 12.397], [8.212, 4.478, 7.438], [0.526, 10.108, 11.719], [4.796, 1.503, 5.615], [8.944, 4.096, 11.249], [2.027, 4.667, 6.685], [2.976, 6.907, 10.218], [9.974, 9.348, 12.643], [4.053, 3.07, 9.776], [0.05, 9.358, 8.985], [5.392, 3.937, 9.674], [3.414, 2.037, 12.558], [6.577, 10.177, 12.092], [3.672, 6.001, 13.163], [6.69, 4.342, 6.896], [7.545, 0.778, 5.271], [4.416, 7.71, 6.0], [2.776, 3.269, 6.275], [7.203, 0.82, 13.053], [5.593, 3.934, 8.038], [2.401, 5.958, 5.717], [9.656, 5.201, 7.547], [9.346, 6.672, 6.936], [8.203, 1.831, 12.133], [8.824, 0.057, 6.0], [4.614, 2.544, 13.519], [1.746, 7.721, 10.919], [0.721, 8.036, 9.708], [1.202, 10.078, 6.093], [2.55, 5.073, 8.173], [4.798, 6.534, 8.317], [8.866, 6.772, 11.194], [10.123, 5.362, 13.84], [6.364, 1.635, 6.028], [7.458, 5.527, 9.603], [6.475, 1.238, 7.611], [8.01, 2.814, 10.839], [3.366, 1.736, 6.382], [7.773, 1.135, 8.594], [0.888, 9.844, 7.683], [4.916, 5.365, 12.309], [8.456, 7.984, 7.261], [6.737, 3.186, 5.783], [5.016, 5.248, 10.664], [7.298, 0.089, 9.711], [1.851, 8.677, 5.499], [4.546, 3.411, 19.666], [4.617, 2.23, 23.303], [9.662, 5.956, 16.703], [6.44, 5.326, 18.076], [3.149, 5.848, 17.626], [2.866, 1.082, 23.727], [2.452, 2.164, 17.062], [5.238, 1.623, 19.013], [2.863, 10.148, 22.2], [6.369, 10.146, 22.198], [9.704, 1.403, 16.329], [4.616, 3.483, 21.721], [3.702, 7.347, 16.241], [6.368, 8.773, 23.668], [9.866, 8.772, 23.679], [8.127, 8.735, 21.716], [6.432, 9.525, 18.946], [2.864, 6.334, 23.728], [8.774, 9.255, 17.551], [4.616, 0.758, 21.912], [9.864, 4.892, 22.204], [8.116, 6.011, 21.908], [6.367, 1.081, 23.726], [2.92, 2.191, 19.884], [8.272, 8.468, 19.426], [4.616, 7.481, 23.3], [1.14, 8.732, 19.601], [1.108, 8.735, 21.716], [8.118, 3.485, 21.719], [9.805, 9.926, 19.979], [1.736, 7.109, 18.526], [6.229, 4.576, 19.929], [1.115, 0.762, 21.911], [2.863, 4.894, 22.206], [4.615, 6.008, 21.913], [1.296, 3.469, 19.658], [5.913, 1.615, 13.582], [6.368, 3.523, 23.674], [10.105, 4.647, 19.962], [8.118, 0.762, 21.908], [1.324, 3.237, 14.512], [9.991, 7.45, 19.74], [1.115, 3.484, 21.724], [2.862, 8.774, 23.668], [6.366, 6.333, 23.726], [8.118, 2.228, 23.301], [6.366, 4.895, 22.203], [8.429, 5.409, 15.37], [4.617, 8.733, 21.716], [6.484, 5.831, 15.871], [6.59, 0.691, 16.553], [2.665, 0.747, 18.477], [4.899, 6.806, 18.402], [7.697, 6.774, 18.633], [8.053, 0.398, 14.342], [8.118, 7.481, 23.299], [7.72, 3.991, 17.047], [9.862, 3.521, 23.678], [9.873, 0.538, 18.116], [10.423, 5.943, 18.484], [1.113, 7.482, 23.3], [2.966, 4.757, 20.047], [9.863, 6.329, 23.728], [9.866, 10.143, 22.201], [9.866, 1.078, 23.729], [1.114, 6.009, 21.912], [5.001, 8.536, 17.378], [8.445, 3.421, 14.572], [4.562, 4.334, 17.82], [7.968, 2.181, 16.175], [2.866, 3.523, 23.679], [1.115, 2.228, 23.306], [5.977, 8.594, 15.627], [6.5, 0.71, 18.32], [7.951, 9.214, 15.601], [6.073, 6.457, 12.703], [2.58, 3.22, 15.749], [8.069, 1.498, 18.467], [0.599, 1.768, 18.991], [5.608, 8.596, 10.264], [3.945, 10.087, 17.529], [10.062, 3.174, 13.311], [8.483, 7.432, 14.596], [6.729, 7.065, 10.74], [5.212, 3.93, 12.928], [1.119, 9.92, 17.965], [2.695, 9.915, 20.079], [6.458, 3.104, 10.581], [5.105, 6.859, 14.738], [9.788, 7.345, 12.986], [4.106, 2.727, 15.011], [1.755, 5.208, 13.588], [2.753, 5.0, 15.726]]}, "structure_after_r2SCAN": {"cell_angstrom": [10.5, 10.5, 29.0], "elements": "O Si Si O O Si Si O O Si O O Si O O O O O Si O O O O O O O O O Si O O Si O O O Si Si O O O Si O O O Si O O Si O O Si Si Si O Si O O O O Si O O Si Si Si O Si Si O O O O Hf Hf O Hf Hf O O O Hf Hf O O O O O O O O O O Hf O O O Hf Hf Hf O O O O O O Hf O Hf O O O O O O O O O Hf Hf Hf O O O Hf O O O Hf O O Hf Hf Hf O O Hf O O Hf O O Hf O Hf O Ge In O Ge O O O O In O In O O O O In In O In O", "tags": "100010111110100100110000101010101110111100001000010111000110101000100110121112112212122212122221121221112221121211222221211111121211212222111122111111111111111111111", "positions_angstrom": [[10.41, 10.432, 10.18], [2.773, 7.508, 6.153], [5.548, 6.995, 6.957], [3.584, 1.217, 7.898], [2.22, 1.484, 10.24], [3.217, 6.475, 8.663], [8.95, 5.436, 10.242], [1.293, 3.598, 11.87], [4.723, 0.526, 10.186], [5.989, 10.084, 10.514], [8.517, 2.342, 9.356], [2.497, 7.604, 7.752], [1.987, 2.136, 11.726], [8.548, 8.969, 5.995], [0.393, 4.509, 6.731], [1.939, 9.277, 11.535], [6.854, 7.806, 7.469], [10.115, 5.268, 9.094], [3.654, 1.518, 9.485], [1.347, 4.649, 17.764], [9.142, 8.653, 8.565], [6.147, 5.694, 6.195], [2.276, 0.732, 5.765], [8.913, 0.657, 7.532], [1.197, 6.829, 12.117], [10.33, 0.14, 5.387], [0.824, 1.127, 12.35], [8.212, 4.478, 7.438], [0.521, 10.138, 11.696], [4.796, 1.503, 5.615], [8.942, 4.082, 11.228], [2.027, 4.667, 6.685], [2.98, 6.931, 10.206], [9.982, 9.36, 12.606], [4.045, 3.053, 9.767], [0.05, 9.358, 8.985], [5.38, 3.922, 9.665], [3.409, 1.985, 12.487], [6.557, 10.117, 12.05], [3.652, 6.038, 13.049], [6.69, 4.342, 6.896], [7.545, 0.778, 5.271], [4.416, 7.71, 6.0], [2.776, 3.269, 6.275], [7.201, 0.789, 12.967], [5.593, 3.934, 8.038], [2.401, 5.958, 5.717], [9.656, 5.201, 7.547], [9.346, 6.672, 6.936], [8.206, 1.773, 12.041], [8.824, 0.057, 6.0], [4.601, 2.517, 13.444], [1.762, 7.759, 10.909], [0.731, 8.046, 9.697], [1.202, 10.078, 6.093], [2.55, 5.073, 8.173], [4.798, 6.534, 8.317], [8.88, 6.776, 11.165], [10.118, 5.35, 13.739], [6.364, 1.635, 6.028], [7.462, 5.524, 9.591], [6.475, 1.238, 7.611], [8.004, 2.81, 10.81], [3.366, 1.736, 6.382], [7.773, 1.135, 8.594], [0.888, 9.844, 7.683], [4.894, 5.368, 12.24], [8.456, 7.984, 7.261], [6.737, 3.186, 5.783], [4.993, 5.245, 10.597], [7.298, 0.089, 9.7], [1.851, 8.677, 5.499], [4.514, 3.405, 19.473], [4.59, 2.251, 23.092], [9.643, 5.995, 16.498], [6.405, 5.342, 17.92], [3.116, 5.849, 17.526], [2.839, 1.103, 23.517], [2.392, 2.205, 16.965], [5.148, 1.602, 18.791], [2.837, 10.168, 21.989], [6.342, 10.167, 21.988], [9.693, 1.482, 16.174], [4.59, 3.504, 21.511], [3.64, 7.355, 16.133], [6.342, 8.794, 23.458], [9.84, 8.793, 23.469], [8.101, 8.756, 21.506], [6.394, 9.528, 18.74], [2.838, 6.355, 23.518], [8.763, 9.27, 17.382], [4.59, 0.779, 21.702], [9.837, 4.913, 21.994], [8.089, 6.032, 21.698], [6.341, 1.102, 23.516], [2.879, 2.213, 19.726], [8.242, 8.476, 19.271], [4.589, 7.502, 23.089], [1.093, 8.747, 19.409], [1.082, 8.756, 21.506], [8.092, 3.506, 21.509], [9.768, 9.941, 19.776], [1.686, 7.127, 18.35], [6.207, 4.562, 19.736], [1.089, 0.783, 21.7], [2.836, 4.915, 21.996], [4.588, 6.029, 21.703], [1.26, 3.483, 19.453], [5.926, 1.628, 13.457], [6.341, 3.544, 23.464], [10.075, 4.667, 19.758], [8.092, 0.782, 21.697], [1.338, 3.22, 14.401], [9.948, 7.468, 19.549], [1.088, 3.504, 21.513], [2.835, 8.795, 23.457], [6.34, 6.354, 23.516], [8.092, 2.249, 23.091], [6.34, 4.916, 21.993], [8.372, 5.4, 15.229], [4.591, 8.754, 21.506], [6.43, 5.828, 15.727], [6.534, 0.714, 16.344], [2.66, 0.747, 18.333], [4.861, 6.811, 18.278], [7.665, 6.8, 18.43], [8.059, 0.365, 14.236], [8.091, 7.502, 23.089], [7.717, 4.024, 16.875], [9.835, 3.542, 23.467], [9.854, 0.561, 17.939], [10.38, 5.963, 18.294], [1.086, 7.503, 23.09], [2.95, 4.788, 19.791], [9.836, 6.35, 23.518], [9.84, 10.164, 21.991], [9.839, 1.098, 23.518], [1.087, 6.03, 21.702], [4.957, 8.545, 17.247], [8.403, 3.421, 14.406], [4.542, 4.333, 17.628], [7.934, 2.192, 16.029], [2.839, 3.544, 23.468], [1.089, 2.249, 23.095], [5.922, 8.604, 15.488], [6.429, 0.708, 18.104], [7.902, 9.184, 15.481], [6.076, 6.429, 12.63], [2.586, 3.225, 15.643], [8.002, 1.491, 18.265], [0.539, 1.776, 18.863], [5.61, 8.577, 10.174], [3.935, 10.116, 17.33], [10.083, 3.176, 13.243], [8.398, 7.413, 14.447], [6.741, 7.07, 10.72], [5.136, 3.926, 12.854], [1.097, 9.953, 17.774], [2.679, 9.898, 19.874], [6.453, 3.098, 10.564], [5.043, 6.874, 14.644], [9.808, 7.356, 12.954], [4.102, 2.661, 14.941], [1.757, 5.222, 13.544], [2.773, 4.999, 15.569]]}, "run_times": ["melt and quench of 2 cells with the learned potential PET-MAD, 64 runs (165 atoms): 2,403 to 6,592 s each on 4 vCPUs (AMD EPYC, Intel Xeon).", "r²SCAN relaxation, 128 runs (165 atoms): 144 to 1,420 s each on 16 vCPUs (AMD EPYC, Intel Xeon).", "HSE06 single point, 4 runs (165 atoms): 436 to 690 s each on 16 vCPUs (AMD EPYC, Intel Xeon)."]}